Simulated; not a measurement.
{"formula": "FeP2O7", "space_group": "P2_1", "property": "orbital make-up of the electronic states", "method": {"name": "r²SCAN+U (U = 2.5 eV on Fe), with Löwdin's projections of the states", "program": "our DFT code", "known_error": "In our tests on eleven compounds of Cr to Ni, VASP's U, which acts on other orbitals than our DFT code's, gave the d states 1 to 9 points more of the valence edge, in one made the lowest empty state another band's, and moved the d states' centre up by up to 0.4 eV and the anion's p down by up to 0.6 in the five where those were compared, while another choice of orbitals often changes a share by 10 to 60% of itself."}, "notes": ["Our DFT code projects the states on free atoms' orbitals, made orthogonal by Löwdin's method, and our own script averages over energy, so counts and shares are approximate.", "A shell's centre is the mean energy of the middle 80% of its filled states, over all its element's atoms, and its marks are the means around their 10% and 90% points. Its count includes its share of the bonds, so a formally empty shell has one too.", "What a shell has below the lowest energy that is counted, as in the 2s bands of N, O and F, is left out, so its count can be short.", "Energies are from the valence-band top, and states are counted down to −12 eV. A shell may have gaps between its marks, so its centre is a mean and needn't be a level. Weight in a distant band can pull a mark far out, and the centre too.", "The U lowers the filled states of the shell that it acts on and raises the empty ones, so these figures depend on its size.", "The shares of the highest filled and the lowest empty state are means over any states that are degenerate with them. Those within 0.3 eV can differ, since a flatter band nearby can outweigh that state.", "The rest of the states lies in shells that aren't named, such as most elements' outer s, or in no orbital, as between the atoms. Most metals' empty p shells aren't projected on, so their neighbours' counts and shares take in part of that weight.", "The remaining notes are on the crystal's structure and ground state.", "In our tests on oxides, the gap in r²SCAN with a U missed measured ones by 0.5 eV on average, and was about as often too wide as too narrow.", "r²SCAN+U can choose the wrong magnetic order, or give one to a crystal that really has none."], "caution": "The crystal's structure or ground state is in some doubt; see the notes after the results.", "structure": {"cell": {"a": 4.979, "b": 8.231, "c": 6.852, "beta": 104.73}, "sites": [["Fe", "2a", 0.2161, 0, 0.2325], ["P", "2a", 0.2598, 0.7398, 0.6143], ["P", "2a", 0.3719, 0.3139, -0.0002], ["O", "2a", 0.0234, 0.6719, 0.6931], ["O", "2a", 0.1321, 0.4335, 0.966], ["O", "2a", 0.1464, 0.8441, 0.4321], ["O", "2a", 0.2809, 0.14, 0.0094], ["O", "2a", 0.4346, 0.8601, 0.7828], ["O", "2a", 0.4506, 0.6033, 0.583], ["O", "2a", 0.464, 0.8362, 0.1566]], "relaxed_in": "r²SCAN+U (U = 2.5 eV on Fe)", "starting_structure": "a calculated one from the Alexandria database"}, "values": {"filled_shells": {"Fe 3d": {"electrons_per_atom": 5.6, "centre_eV": -5.49, "lower_mark_eV": -7.5, "upper_mark_eV": -1.7}, "P 3p": {"electrons_per_atom": 1.0, "centre_eV": -5.1, "lower_mark_eV": -8.6, "upper_mark_eV": -2.1}, "O 2p": {"electrons_per_atom": 5.0, "centre_eV": -2.81, "lower_mark_eV": -6.8, "upper_mark_eV": -0.6}}, "shares_within_0.3_eV_of_the_valence_band_top_percent": {"O 2p": 92, "Fe 3d": 5, "the rest": 2}, "shares_within_0.3_eV_of_the_conduction_band_bottom_percent": {"O 2p": 97, "Fe 3d": 2, "the rest": 1}, "shares_of_the_highest_filled_state_percent": {"O 2p": 95, "Fe 3d": 3, "the rest": 2}, "shares_of_the_lowest_empty_state_percent": {"O 2p": 98, "Fe 3d": 1, "the rest": 1}}, "ground_state": {"method": "r²SCAN+U", "program": "our DFT code", "energy_above_hull_meV_per_atom": 96, "magnetic_order": "antiferromagnetic"}, "notes_on_the_results": {"notes": ["The remaining notes are on the crystal's structure and ground state.", "The electrons with a U may settle in several states, and this is the lowest that a search found in this cell."]}, "run_times": {"this_property": ["Our DFT code, r²SCAN+U single point with density of states (20 atoms, 120 k-points, 756-point k-mesh for the density of states, spin-polarised): 4.2 min on 16 vCPUs (AMD EPYC)."]}}